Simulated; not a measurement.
{"formula": "Cr2SiO4", "space_group": "Fddd", "property": "band gap and magnetic moments under pressure", "method": {"name": "r²SCAN+U (U = 1 eV on Cr), from cells of slightly less and more volume with the shape and atoms relaxed, at 0 K", "program": "dft", "known_error": "In our tests of r²SCAN on nine mostly stiff crystals without moments, the gap's dE/d ln V was on average 1.0 eV from the measured one and its dE/dP 7 meV per GPa, though a soft crystal's error per GPa can be many times that, and those tests say nothing of a magnet's slopes."}, "notes": ["The remaining notes are on the crystal's structure and ground state.", "In our tests on oxides, the gap in r²SCAN with a U missed measured ones by 0.5 eV on average, and was about as often too wide as too narrow.", "r²SCAN+U can choose the wrong magnetic order, or give one to a crystal that really has none."], "caution": "Some of these results are doubtful; see the notes after them.", "values": {"gap_slope_with_pressure_meV_per_GPa": null, "gap_slope_with_log_volume_eV": null, "least_direct_gap_slope_with_log_volume_eV": -0.33, "log_moment_slope_with_log_volume": 0.16, "hydrostatic_bulk_modulus_GPa": 90.3}, "measured": ["The measured bulk modulus is 93.7 GPa, by x-ray diffraction under pressure, on a single crystal (Miletich et al., Physics and Chemistry of Minerals, 1999).", "A bulk modulus that is fitted to volumes under pressure depends on how fast the fit lets it rise with pressure, and can be off by several per cent. At room temperature it also tends to lie below its value at 0 K.", "Measured: bulk modulus 95 GPa.", "Measured: bulk modulus 94.7 GPa (thenardite structure, high-pressure structure refinement)."], "structure": {"origin_choice": 2, "cell": {"a": 5.686, "b": 9.687, "c": 11.179}, "sites": [["Cr", "16f", 0.125, 0.4827, 0.125], ["Si", "8a", 0.125, 0.125, 0.125], ["O", "32h", 0.0434, 0.2706, 0.4509]], "relaxed_in": "r²SCAN+U (U = 1 eV on Cr)", "starting_structure": "a measured one from the Crystallography Open Database"}, "ground_state": {"method": "r²SCAN+U", "program": "dft", "energy_above_hull_meV_per_atom": 90, "band_gap_eV": 2.7, "magnetic_order": "antiferromagnetic"}, "notes_on_the_results": {"notes": ["With 2% less and more volume (steps of 0.02 in ln V), and the shape and atoms relaxed, in the same magnetic order, the pressure changes by +1.99 and −1.63 GPa, which is a bulk modulus of 90.3 GPa. Each 1% of volume changes a by 0.10%, b by 0.80% and c by 0.10%.", "The r²SCAN+U gap changes by −1 meV when squeezed and by −8 meV when stretched. Those make no single slope, as the top of the valence bands moves to another k-point when squeezed. The squeezed side alone gives a dE/d ln V of 0.07 eV and the stretched side −0.42, and neither counts as a result.", "The least direct gap changes by +5 meV when squeezed and by −8 meV when stretched, so its dE/d ln V is −0.33 eV and its dE/dP is 3.7 meV per GPa.", "The integral of the spin density's size, which is 1.10 μB per atom, changes by −0.35% when squeezed and by +0.30% when stretched, so d ln m/d ln V is 0.16.", "A slope of under 1 eV in the volume is within the method's error, so even its sign is unsure.", "The remaining notes are on the crystal's structure and ground state.", "The lowest calculated mixture of competing phases rests on the fitted energy of Cr, with which that metal's compounds are usually off by 0.1 eV for each of its atoms, and seldom by over 0.3. Alloys and other metal-rich compounds of Cr are left out in r²SCAN+U, and one of them might lower the mixture."]}, "run_times": {"this_property": ["r²SCAN+U relaxation in a fixed cell, 8 runs (14 atoms, 240 k-points, spin-polarised): from 16 s (2 steps) to 31 s (4 steps) on 16 vCPUs (AMD EPYC), summing to 3.2 min.", "r²SCAN+U single point with band energies, 3 runs (14 atoms, 240 k-points, spin-polarised): from 15 s (bands at 55 k-points) to 18 s (bands at 51 k-points) on 16 vCPUs (AMD EPYC), summing to 50 s.", "Together these used 65 vCPU-minutes."]}}